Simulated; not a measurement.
{"formula": "ScInS2", "space_group": "R-3m", "property": "spin–orbit splittings at the band edges", "method": {"name": "r²SCAN with spin–orbit coupling", "program": "dft", "known_error": "In our tests on 11 semiconductors with no atom heavier than tellurium, r²SCAN's split-off energies were typically 5% under the measured ones (in Carrier and Wei, arXiv:cond-mat/0403409), while its gaps are usually too narrow, and its spin splittings have had only one test against measurement (Sakano et al., arXiv:1205.3005)."}, "notes": ["The bands, and so the gap, were made self-consistent with spin–orbit coupling, with no atom moved.", "The crystal has an inversion, which with time reversal keeps every level twofold, so no band's spins are split.", "Coordinates of k are in the reciprocal axes of the conventional cell."], "caution": "The crystal's structure or ground state is in some doubt; see the notes after the results.", "structure": {"cell": {"a": 3.753, "c": 22.289}, "sites": [["Sc", "3a", 0, 0, 0], ["In", "3b", 0, 0, 0.5], ["S", "6c", 0, 0, 0.2691]], "relaxed_in": "r²SCAN", "starting_structure": "a calculated one from the Alexandria database"}, "values": {"r²SCAN_gap_without_the_coupling_eV": 0.62, "r²SCAN_gap_with_the_coupling_eV": 0.61, "valence_top_at": "zone-boundary point k = (0, 0, 1.5)", "conduction_bottom_at": "zone-boundary point k = (0, 0.5, 1)", "valence_spin_splitting_meV": 0, "valence_spin_splitting_coefficient_α_eV_Å": 0, "conduction_spin_splitting_meV": 0, "conduction_spin_splitting_coefficient_α_eV_Å": 0}, "ground_state": {"method": "r²SCAN", "program": "dft", "energy_above_hull_meV_per_atom": 49, "magnetic_order": "none"}, "notes_on_the_results": {"notes": ["Without the coupling, neither edge is a threefold level that lies clear of the other bands, so no split-off energy is given.", "The remaining notes are on the crystal's structure and ground state.", "Another structure of this formula, one built by analogy with a form of TlScS₂, in space group P6_3/mmc, lies 7 meV per atom below the crystal.", "At its size, the gap in r²SCAN is typically 20 to 40% too narrow, by our tests, and can be under half the real one."]}, "run_times": {"this_property": ["r²SCAN+SOC single point with band energies (4 atoms, 196 k-points, with a search for the band edges over many further k-points): 5 s on 16 vCPUs (AMD EPYC)."]}}